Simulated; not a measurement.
{"formula": "CaMg2In2", "space_group": "I4/mmm", "property": "Bader charges", "method": {"name": "r²SCAN, with Bader's analysis of the density", "program": "our DFT code", "known_error": "In our tests on over 100 crystals, our DFT code's and VASP's mean charges of an element differed by 0.01 e in the median, and by about 0.3 e at most, in perchlorates, where our DFT code's match a calculation with all the electrons."}, "notes": ["A Bader charge is not an oxidation state: in a salt it's usually smaller, and in an alloy it also counts how the atoms share the space.", "Our own script averages the atoms' charges, and gives any maximum of the density on a bond between two like atoms of a non-metal or metalloid to those atoms.", "Electrons between the atoms, as in an electride, count as an atom's unless the density has a maximum there."], "structure": {"cell": {"a": 4.529, "c": 12.939}, "sites": [["Ca", "2a", 0, 0, 0], ["Mg", "4d", 0, 0.5, 0.25], ["In", "4e", 0, 0, 0.3926]], "relaxed_in": "r²SCAN", "starting_structure": "a calculated one from the Alexandria database"}, "values": {"mean_charges_e": {"Ca": 1.41, "Mg": 1.36, "In": -2.06}, "mean_basin_volumes_Å3": {"Ca": 17.0, "Mg": 9.3, "In": 48.6}}, "ground_state": {"method": "r²SCAN", "program": "our DFT code", "energy_above_hull_meV_per_atom": 30, "magnetic_order": "none"}, "run_times": {"this_property": ["Our DFT code, r²SCAN single point with Bader charges (5 atoms, 800 k-points): 14 s on 4 vCPUs (AMD EPYC)."]}}